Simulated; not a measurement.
{"film": "amorphous TiSi₂O₆", "gas": "HCl", "method": "Plane-wave PAW DFT in VASP 6.6.1, at Γ, in fixed periodic cells with one neutral molecule or atom of the gas. The learned potential PET-MAD-S 1.6, with D3, proposed the sites and paths, and chose the optimiser's steps. Any structure here was then relaxed on r²SCAN+rVV10's own forces, with a cutoff of 400 eV and VASP's standard PAW datasets for most non-metals. Those settings also gave the vibrations, and leave multiple bonds such as N₂'s about 1% too long. Energies are single points at those structures, with more accurate datasets and a cutoff of 600 eV, in r²SCAN+rVV10, rev-vdW-DF2, PBE0-D3(BJ) and r²SCAN. The last lacks long-range dispersion, and any of them may prefer another site or path than the first's. Spin is assumed to be absent. Energies have no zero-point or thermal term, unless they say so.", "cells": "The film is modelled by 5 periodic cells, with no surface, which were chosen from 8 for a low energy and a wide gap. They were quenched from the melt, with springs to keep hot anions from pairing: 3 by the learned potential NEP89, under 1 GPa, at a median of about 10 K/ps and 2 by the learned potential PET-MAD-S 1.6 at a median of about 300 K/ps. The learned potential PET-MAD-S 1.6 then annealed each briefly and kept whichever of 210 or more local disturbances lowered it, and r²SCAN+rVV10 relaxed it to zero stress. This case tried 5 of them, with their atoms relaxed again in VASP.", "check_against_measurements": "This case has no verdict of its own. r²SCAN+rVV10's medians, with zero-point energy, were compared with measurements by marks that were set beforehand. Plain, melt-quenched amorphous SiO₂ passes, against silica glass. For He, Ne, H₂, O₂, Ar and N₂ the barriers to diffusion are off by 0.11 eV (14%) on average, and the permeabilities, at 200 to 1,000 °C, by a factor of 5. With Kr too, the permeabilities' activation energies are off by 0.16 eV (19%). Ar's barriers are too high, and O₂'s and N₂'s too low. SiO₂ of ordinary density that was built by bond switching is too open: its permeabilities are about 30 times too high, and their activation energies just miss their mark of 25%. A looser set of four barriers to diffusion, whose real films may differ from these cells, is off by 44%, and misses its mark of 35%. He's in amorphous ZrSiO₄ is within 1%, and water's is too low by under 10% in SiO₂ and by about a quarter in porous SiCOH, but H₂'s in hydrogenated carbon is six times too high. Against membranes that probably have pores or defects, with no mark, the activation energies of He and H₂ in SiC:H are six to eight times too high, and in the most methylated SiCOH, He's is about 20% too high and CO₂'s a third of the measured one. So a deposited film may pass a gas far more easily than these cells do.", "known_errors": "These are of the barrier to permeation in r²SCAN+rVV10, with percentages of the values' mean size. A case's cells scatter by 0.42 eV (37%) on average, as a standard deviation, so a median of five is itself rough. In cells of 22 films, nearly all of light elements, eight k-points or single points in a second code (our DFT code) each moved it by under 0.01 eV (under 1%) on average. Relaxing at the final settings moved it by 0.02 eV (1%), mostly through one cell that fell by a fifth. In the learned potential, eight copies of the cell with one molecule lowered it by 0.04 eV (3%) on average, and by up to 0.12 eV, in the 20 that converged. A harder search from another seed gave the same value, to 0.03 eV, in 24 of 28 cells, a lower one in two, a higher one in one, and no path in one. ", "film_alone": {"atoms_in_a_cell": {"O": 72, "Si": 24, "Ti": 12}, "density_g_per_cm3": 2.49, "median_gap_at_Γ_eV": {"r²SCAN+rVV10": 3.71, "rev-vdW-DF2": 3.31, "PBE0-D3(BJ)": 5.78, "r²SCAN": 3.71}}, "definitions": "A cell's path is the lowest that was found on which the gas can go on without end, in any one direction, through the periodic film. A window is a narrow place between two voids, and a top is a maximum of the energy along a path. The barrier to permeation is the highest top's energy minus the free gas's, and is negative where the whole path lies below that. The barrier to diffusion is that top's energy minus the cell's lowest site's, for a gas that has come to equilibrium among the sites. The gas has to stay whole, with no new covalent bond, though it may bind to a metal's ion, and H₂O, NH₃, HF and H₂ to any cation. Nothing here includes pinholes, cracks, grain boundaries, pores wider than a cell or transport after a reaction, any of which can carry far more in a real film. The potential searched the windows, dropping any hop in which the gas reacts, and it alone shows that a path joins up. DFT converged those of its tops that could be the highest, and their rivals, and then relaxed to both sides of the highest. A ring is a loop of the film's bonds at that top. The gas is followed in straight lines from the top to the minima on both sides, and may cross the smallest ring well before or after the top, which counts only if that ring is still whole. A larger ring is also named if one was found around the gas at the top. A top's lowest vibration is taken for the one along the path, and is left out. The gas's vibrations are harmonic, with the film held. One whose force constant is negative or under 0.05 eV/Å² is listed as soft, and is raised to that wherever it's used. The film's strain energy is that of its atoms as they stand, with the gas taken away, minus the relaxed film's. Two of the film's atoms count as bonded up to 0.33 Å beyond their covalent radii's sum, but not a metal to a metal, Si or Ge, nor two cations that only share an edge. A bond is listed as broken or made only if their distance also changes by more than 0.5 Å.", "cells_with_a_value": 5, "doubts": ["Some of these results are doubtful; see the notes after them."], "median_barrier_to_permeation_eV": {"r²SCAN+rVV10": 1.37, "rev-vdW-DF2": 1.43, "PBE0-D3(BJ)": 1.47, "r²SCAN": 1.7}, "methods_with_dispersion_agree_on_that": {"on_the_sign": true, "spread_eV": 0.1, "as_a_percent_of_r²SCAN+rVV10's": 7}, "median_barrier_to_diffusion_eV": {"r²SCAN+rVV10": 1.82, "rev-vdW-DF2": 1.92, "PBE0-D3(BJ)": 1.88, "r²SCAN": 1.86}, "r²SCAN+rVV10's_medians_with_the_gas's_zero-point_energy_eV": {"permeation": 1.44, "diffusion": 1.84}, "rough_permeability": {"about": "By transition-state theory at each cell's highest top alone: (kT/h) × (q_top/q_gas) × exp(−E/kT) × L²/(3V) ÷ RT. E is the barrier to permeation with no zero-point energy, L the path's repeat and V the cell's volume. q_top is the partition function of the gas's vibrations there, less the lowest, and q_gas the free ideal gas's in a unit volume, both from the bottoms of their wells. Every method takes r²SCAN+rVV10's vibrations. For a dilute gas, the flux through a film is this times the difference in pressure, divided by the thickness. It leaves out other paths and tops, tunnelling, the film's own motion and any change in the film on heating. It's therefore uncertain by a power of ten at best, and by many where the barrier is high, the film is cold or the cells differ. At 25 °C the median cell's lowest site would be half full at about 1e5 Pa, above which the gas isn't dilute and this may not hold.", "median_log10_of_mol_per_m_s_Pa": {"25 °C": {"r²SCAN+rVV10": -39.7, "rev-vdW-DF2": -40.8, "PBE0-D3(BJ)": -41.3, "r²SCAN": -45.2}, "200 °C": {"r²SCAN+rVV10": -30.7, "rev-vdW-DF2": -31.5, "PBE0-D3(BJ)": -31.7, "r²SCAN": -34.2}, "400 °C": {"r²SCAN+rVV10": -26.1, "rev-vdW-DF2": -26.8, "PBE0-D3(BJ)": -26.8, "r²SCAN": -28.5}, "900 °C": {"r²SCAN+rVV10": -21.4, "rev-vdW-DF2": -21.8, "PBE0-D3(BJ)": -21.8, "r²SCAN": -22.8}}, "r²SCAN+rVV10's_in_each_cell": {"25 °C": [-39.7, -34.0, -55.0, -42.3, -37.5], "200 °C": [-30.7, -27.2, -40.5, -32.5, -29.4], "400 °C": [-26.1, -23.8, -33.2, -27.4, -25.3], "900 °C": [-21.4, -20.2, -25.6, -22.2, -21.0]}}, "by_cell": {"cell 1": {"search": "The potential tried 73 windows and relaxed 43 hops among 65 sites, in 31,371 force calls. The path repeats after 11.4 Å. DFT was run at 3 of its 8 tops, and at 1 of rival paths.", "highest_top": {"energy_above_the_free_gas_eV": {"r²SCAN+rVV10": 1.37, "rev-vdW-DF2": 1.42, "PBE0-D3(BJ)": 1.47, "r²SCAN": 1.7}, "r²SCAN+rVV10": {"it_is": "a converged saddle", "zero-point_energy_above_the_free_gas's_eV": 0.07, "gas's_wavenumbers_per_cm": [190, 240, 360, 400, 2910], "gas's_bonds_Å": [1.279], "nearest_contacts_Å": "H···O 2.14, H···O 2.23, H···O 2.48, Cl···O 2.62, H···Si 2.79, Cl···Si 2.82", "gas's_Bader_charge": 0.02, "from_its_centre_to_the_untouched_film's_nearest_atom_Å": 1.8, "film's_largest_move_Å": "O 0.87", "film's_strain_energy_eV": 0.71, "film's_bonds_changed": "none", "gas's_atoms_from_its_centre_Å": "Cl -0.02 0.02 0.02; H 0.83 -0.56 -0.74", "film's_atoms_within_4_Å_of_that_centre": "O -1.85 1.89 -0.13; O 2.72 0.11 0.21; O 1.62 -2.20 0.37; Si -2.29 0.94 -1.37; O -0.72 -2.40 -1.33; O 0.50 2.65 1.10; O -2.71 -0.56 -0.94; O -1.20 0.84 -2.59; O 1.83 0.12 2.35; Si 2.42 -1.21 1.44; Ti 2.08 1.84 1.46; Si -2.27 -2.11 -0.85; Si -0.95 3.10 0.47; Ti 0.64 -3.38 -0.59; O -2.39 -2.61 0.69; O 1.71 2.73 -2.03; O -0.66 -1.07 3.70"}}, "barrier_to_diffusion_eV": {"r²SCAN+rVV10": 1.82, "rev-vdW-DF2": 1.79, "PBE0-D3(BJ)": 1.88, "r²SCAN": 1.86}, "the_step_across_that_top_in_r²SCAN+rVV10": {"gas's_move_Å": 6.7, "film's_largest_move_Å": 0.5, "smallest_ring_found_that_the_gas_passes_through": "Ti₂Si₄O₆", "top_above_the_minima_on_its_two_sides,_at_the_relaxations'_settings_eV": [1.78, 0.79]}}, "cell 2": {"search": "The potential tried 72 windows and relaxed 52 hops among 55 sites, in 34,866 force calls. The path repeats after 11.8 Å. DFT was run at 2 of its 7 tops, and at 7 of rival paths.", "highest_top": {"energy_above_the_free_gas_eV": {"r²SCAN+rVV10": 1.03, "rev-vdW-DF2": 1.07, "PBE0-D3(BJ)": 1.08, "r²SCAN": 1.32}, "r²SCAN+rVV10": {"it_is": "a converged saddle", "zero-point_energy_above_the_free_gas's_eV": 0.08, "gas's_wavenumbers_per_cm": [200, 240, 530, 740, 2470], "gas's_bonds_Å": [1.311], "nearest_contacts_Å": "H···O 1.67, H···O 2.50, Cl···O 2.56, H···O 2.63, H···Si 2.66, Cl···Si 2.66", "gas's_Bader_charge": 0.0, "from_its_centre_to_the_untouched_film's_nearest_atom_Å": 2.14, "film's_largest_move_Å": "O 0.50", "film's_strain_energy_eV": 0.9, "film's_bonds_changed": "none", "gas's_atoms_from_its_centre_Å": "Cl 0.01 0.03 0.01; H -0.41 -1.11 -0.47", "film's_atoms_within_4_Å_of_that_centre": "O 2.06 1.53 -0.36; O -1.65 -1.08 1.70; Si 2.27 0.21 -1.38; O 1.33 -0.70 -2.40; O -0.69 -2.21 -1.70; O 3.12 -0.94 -0.62; O -0.53 1.12 3.18; Si 0.41 -1.91 -2.90; O -1.54 2.82 1.39; Ti -1.54 -0.40 3.33; Ti 1.68 3.28 -0.23; Ti -3.25 -1.44 1.02; Si -0.45 2.62 2.58; O 1.02 3.00 1.93; Si -2.30 -2.17 -2.00; O -0.02 3.80 -0.51; O -3.10 -2.17 -0.62; O 0.34 2.24 -3.24; O -2.58 -0.86 -2.92"}}, "barrier_to_diffusion_eV": {"r²SCAN+rVV10": 1.55, "rev-vdW-DF2": 1.55, "PBE0-D3(BJ)": 1.45, "r²SCAN": 1.57}, "the_step_across_that_top_in_r²SCAN+rVV10": {"gas's_move_Å": 5.2, "film's_largest_move_Å": 0.2, "smallest_ring_found_that_the_gas_passes_through": "Ti₃Si₄O₇", "top_above_the_minima_on_its_two_sides,_at_the_relaxations'_settings_eV": [1.14, 1.54]}}, "cell 3": {"search": "The potential tried 71 windows and relaxed 28 hops among 47 sites, in 27,644 force calls. The path repeats after 11.8 Å. DFT was run at 1 of its 6 tops, and at 2 of rival paths.", "highest_top": {"energy_above_the_free_gas_eV": {"r²SCAN+rVV10": 2.26, "rev-vdW-DF2": 2.25, "PBE0-D3(BJ)": 2.29, "r²SCAN": 2.58}, "r²SCAN+rVV10": {"it_is": "a converged saddle", "zero-point_energy_above_the_free_gas's_eV": 0.09, "gas's_wavenumbers_per_cm": [230, 310, 460, 810, 2530], "gas's_bonds_Å": [1.305], "nearest_contacts_Å": "H···O 1.69, H···O 2.34, H···Si 2.51, Cl···Si 2.53, H···O 2.56, Cl···O 2.75", "gas's_Bader_charge": -0.01, "from_its_centre_to_the_untouched_film's_nearest_atom_Å": 1.76, "film's_largest_move_Å": "O 0.87", "film's_strain_energy_eV": 1.5, "film's_bonds_changed": {"broken": {"Ti–O": 1}, "made": {"Ti–O": 1}}, "gas's_atoms_from_its_centre_Å": "Cl 0.02 -0.03 0.01; H -0.69 0.96 -0.46", "film's_atoms_within_4_Å_of_that_centre": "Si 1.38 1.41 1.59; O -1.72 -1.12 -1.55; O 0.84 2.46 0.45; O 2.51 0.37 1.13; O 1.76 -2.09 0.55; O 0.24 0.91 2.63; O -2.04 1.60 -1.26; O -0.78 -2.73 0.49; Si -1.24 -2.59 -1.06; Si 2.88 -0.98 0.30; Si -2.59 0.16 -1.89; O 2.95 -0.65 -1.26; Si 0.65 -3.06 1.18; Si 1.54 3.07 -0.88; O 0.91 2.56 -2.28; O -0.03 -3.04 -1.99; O -2.06 3.14 0.93"}}, "barrier_to_diffusion_eV": {"r²SCAN+rVV10": 2.55, "rev-vdW-DF2": 2.44, "PBE0-D3(BJ)": 2.5, "r²SCAN": 2.56}, "the_step_across_that_top_in_r²SCAN+rVV10": {"gas's_move_Å": 4.2, "film's_largest_move_Å": 0.8, "smallest_ring_found_that_the_gas_passes_through": "TiSi₇O₈", "top_above_the_minima_on_its_two_sides,_at_the_relaxations'_settings_eV": [1.41, 1.28]}}, "cell 4": {"search": "The potential tried 73 windows and relaxed 30 hops among 56 sites, in 24,793 force calls. The path repeats after 11.8 Å. DFT was run at 1 of its 4 tops, and at 5 of rival paths.", "highest_top": {"energy_above_the_free_gas_eV": {"r²SCAN+rVV10": 1.51, "rev-vdW-DF2": 1.65, "PBE0-D3(BJ)": 1.59, "r²SCAN": 1.82}, "r²SCAN+rVV10": {"it_is": "a converged saddle", "zero-point_energy_above_the_free_gas's_eV": 0.08, "gas's_wavenumbers_per_cm": [230, 260, 450, 510, 2850], "gas's_bonds_Å": [1.285], "nearest_contacts_Å": "H···O 2.16, H···O 2.41, H···O 2.44, Cl···O 2.64, Cl···O 2.75, H···O 2.79", "gas's_Bader_charge": 0.0, "from_its_centre_to_the_untouched_film's_nearest_atom_Å": 2.05, "film's_largest_move_Å": "O 0.64", "film's_strain_energy_eV": 0.86, "film's_bonds_changed": "none", "gas's_atoms_from_its_centre_Å": "Cl 0.01 0.03 -0.01; H -0.38 -1.17 0.19", "film's_atoms_within_4_Å_of_that_centre": "O 0.09 -2.01 -1.74; O 1.19 2.40 0.07; O -2.35 -0.26 1.32; O 2.57 -0.03 -1.00; Ti 1.55 -0.91 -2.19; O -0.40 1.27 2.56; O -2.40 -1.54 -1.06; Si -1.57 0.18 2.67; Ti 0.23 2.67 1.56; Ti 2.81 1.76 -0.43; Si -3.24 -0.84 0.11; Si -1.44 -2.06 -2.24; O 0.66 0.22 -3.30; O 3.11 1.00 1.45; O -0.98 -1.21 3.33; O 1.77 -0.57 3.27; O -1.30 3.47 1.03; Si 3.10 -0.32 2.39; O -1.50 -3.26 1.67"}}, "barrier_to_diffusion_eV": {"r²SCAN+rVV10": 1.97, "rev-vdW-DF2": 2.06, "PBE0-D3(BJ)": 2.06, "r²SCAN": 2.02}, "the_step_across_that_top_in_r²SCAN+rVV10": {"gas's_move_Å": 6.2, "film's_largest_move_Å": 0.2, "smallest_ring_found_that_the_gas_passes_through": "Ti₃Si₃O₆", "top_above_the_minima_on_its_two_sides,_at_the_relaxations'_settings_eV": [1.93, 1.6]}}, "cell 5": {"search": "The potential tried 71 windows and relaxed 19 hops among 61 sites, in 20,242 force calls. The path repeats after 11.8 Å. DFT was run at 1 of its 5 tops, and at 1 of rival paths.", "highest_top": {"energy_above_the_free_gas_eV": {"r²SCAN+rVV10": 1.24, "rev-vdW-DF2": 1.43, "PBE0-D3(BJ)": 1.31, "r²SCAN": 1.55}, "r²SCAN+rVV10": {"it_is": "a converged saddle", "zero-point_energy_above_the_free_gas's_eV": 0.07, "gas's_wavenumbers_per_cm": [220, 250, 380, 680, 2620], "gas's_bonds_Å": [1.298], "nearest_contacts_Å": "H···O 1.73, H···Si 2.46, H···O 2.52, H···O 2.60, Cl···O 2.78, Cl···O 2.79", "gas's_Bader_charge": -0.01, "from_its_centre_to_the_untouched_film's_nearest_atom_Å": 1.75, "film's_largest_move_Å": "O 1.12", "film's_strain_energy_eV": 0.75, "film's_bonds_changed": "none", "gas's_atoms_from_its_centre_Å": "Cl 0.01 -0.01 0.03; H -0.36 0.34 -1.16", "film's_atoms_within_4_Å_of_that_centre": "O -1.03 -2.08 -1.38; O -1.06 -0.59 2.53; O 0.48 1.53 2.31; O 0.98 2.63 -0.27; O -0.12 1.52 -2.40; O -0.14 -2.70 1.07; Si 1.30 2.06 -1.76; Si -0.03 -2.99 -0.49; O 2.39 0.88 -1.80; Si 1.17 2.62 1.35; O -2.91 -0.09 -1.48; Si -2.59 -1.69 -1.17; O 1.51 -2.83 -0.94; Si -0.67 0.81 3.19; Si -0.77 -2.19 2.46; O 3.60 -1.18 -0.78; O -3.21 -2.25 0.17"}}, "barrier_to_diffusion_eV": {"r²SCAN+rVV10": 1.82, "rev-vdW-DF2": 1.92, "PBE0-D3(BJ)": 1.84, "r²SCAN": 1.84}, "the_step_across_that_top_in_r²SCAN+rVV10": {"gas's_move_Å": 6.1, "film's_largest_move_Å": 0.6, "smallest_ring_found_that_the_gas_passes_through": "Si₇O₇", "larger_ring_found_around_the_gas_at_the_top": "TiSi₇O₈", "top_above_the_minima_on_its_two_sides,_at_the_relaxations'_settings_eV": [1.82, 1.28]}}}, "notes_on_the_results": {"doubts": ["The gas broke up or bonded to the film in 225 of the learned potential's 1100 relaxations to a site, and in r²SCAN+rVV10's runs at 3 of 42 sites and tops. Those runs are left out. Many starts force it into tight places, so that share isn't a likelihood. Such a reaction could hold it more tightly, or carry it through in another form. A path also has to go round any hop in which it reacts, which can make the barrier far higher.", "At cell 1's lowest site, the film has settled 0.05 eV below its first form, even with the gas taken out, so that energy counts from the settled film.", "At cell 3's highest top, the film has settled 0.09 eV below its first form, even with the gas taken out, so that energy counts from the settled film."]}, "run_times": ["r²SCAN+rVV10 relaxation and vibrations of the free gas, in VASP (2 atoms): 303 s on 16 vCPUs (Intel Xeon).", "single points in r²SCAN+rVV10, then rev-vdW-DF2, then r²SCAN, then PBE0-D3(BJ), in VASP, 18 runs (2 to 110 atoms): 176 to 4,250 s each on 16 vCPUs (AMD EPYC, Intel Xeon).", "r²SCAN+rVV10 relaxation of the film alone, in VASP, 13 runs (108 atoms): 319 to 2,220 s each on 16 vCPUs (AMD EPYC, Intel Xeon).", "the search for sites and paths with the learned potential PET-MAD-S 1.6, 5 runs (110 atoms): 2,562 to 4,416 s each on 16 vCPUs (AMD EPYC, Intel Xeon).", "r²SCAN+rVV10 relaxation of the gas at a site, in VASP, 18 runs (110 atoms): 259 to 791 s each on 16 vCPUs (AMD EPYC, Intel Xeon).", "r²SCAN+rVV10 search for the saddle at a top, in VASP, 24 runs (110 atoms): 528 to 4,591 s each on 16 vCPUs (AMD EPYC, Intel Xeon).", "r²SCAN+rVV10 relaxations from both sides of the highest top, in VASP, 5 runs (110 atoms): 2,696 to 6,875 s each on 16 vCPUs (AMD EPYC, Intel Xeon).", "single points in r²SCAN+rVV10, in VASP, 10 runs (108 atoms): 331 to 672 s each on 16 vCPUs (AMD EPYC, Intel Xeon).", "r²SCAN+rVV10 vibrations of the gas in the held film, in VASP, 10 runs (110 atoms): 893 to 1,607 s each on 16 vCPUs (AMD EPYC, Intel Xeon)."]}